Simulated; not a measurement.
{"material": "amorphous SiO₂/largely crystalline HfO₂ with an oxide layer of 50% Ba and 50% In", "family": "dipole layers between amorphous silica and largely crystalline hafnia", "design": {"dopant": "In", "codopant": "Ba", "share": 50}, "added_cations_1e14_per_cm2": {"Ba": 3.63, "In": 3.63}, "method": "Learned potentials made this structure. NEP89 quenched the two films, and PET-MAD relaxed them, and then, with every mass set to 25 u, melted the middle of the stack at 5000 K, held it at 3200 K for 4.5 ps, cooled it to 1400 K in 9 ps and then to 100 K, and relaxed it. r²SCAN at 500 eV (PAW, Γ point, dipole correction) then relaxed it for up to 12 steps, towards 0.12 eV/Å. Atoms tagged 0 stayed where the potentials put them, and those tagged 2 moved as one body. The undoped stacks' and crystalline oxides' values were calculated beforehand in the DFT code, with the same PAW files. A threshold shift is the vacuum step of a blank, which is the same stack with a layer of HfO₂, less this stack's.", "check_against_measurements": "This method missed its check: for six elements, differences between mean shifts were 0.32 V off, where 0.25 was allowed and predicting no change gives 0.44. That supports a large change's direction, and not its size. The other quantities are unchecked. No measured shift was compared for Ba. No measured shift was compared for In.", "limits": "There is no silicon channel, gate metal or fixed charge, and the layer was put at the interface by hand. The potentials have no explicit long-range electrostatics. PET-MAD's energies favour large dipoles more than r²SCAN's do, so it probably exaggerates differences between layers. The slab's free faces can set its gap. The melt's height is fixed by an assumed volume for each oxide, which the added thickness mostly repeats.", "note": "This is one small glass. Its step scatters from glass to glass by 0.6 to 1.2 V, depending on the layer, so only the mean of many is a prediction. A state's shares are as the DFT code divides it among the atoms, and another division would give other shares.", "zero_of_the_shifts": "The blank only adds HfO₂ to HfO₂, which should shift nothing, yet its vacuum step lies 0.26 ± 0.05 V from that of the stack with no layer, for an unknown cause. So the zero of these shifts is unsure by about that much, and those from the blank were mostly more negative than the measured ones.", "threshold_shift_of_all_cells_V": {"mean": -0.942, "standard_error": 0.076, "cells": 127, "mean_from_the_stack_with_no_layer": -0.672}, "r2SCAN": {"vacuum_step_hafnia_less_silica_eV": -0.39, "slab_gap_eV": 2.426, "highest_filled_state_shares": {"O": 0.95, "Si": 0.0, "Hf": 0.01, "In": 0.04, "Ba": 0.0}, "lowest_empty_state_shares": {"O": 0.56, "Si": 0.0, "Hf": 0.07, "In": 0.33, "Ba": 0.04}, "threshold_shift_V": -1.472, "largest_force_left_eV_per_angstrom": 0.102, "dopants": {"Ba": {"effective_coordination_number": 5.52, "oxygen_bond_angstrom": 2.733, "share_of_its_oxygens_on_Si": 0.5, "share_of_its_oxygens_on_Hf": 0.69}, "In": {"effective_coordination_number": 4.44, "oxygen_bond_angstrom": 2.129, "share_of_its_oxygens_on_Si": 0.0, "share_of_its_oxygens_on_Hf": 0.92}}, "Si_O_Si_bridges": 45, "oxygens_on_one_Si": 7, "O_O_bonds": 0}, "structure_from_the_learned_potentials": {"cell_angstrom": [10.5, 10.5, 29.0], "elements": "O O O O Si O Si O O O O O Si O O Si Si Si O Si Si O O O Si O Si O O Si O O O Si O O O O O Si Si O O Si O O O O O Si Si O O O O O O Si Si O Si O O O Si Si O O Si O O Si O Hf Hf O O O O O O O O O O O O Hf O O Hf Hf O O O Hf Hf O O Hf O Hf Hf O Hf Hf Hf Hf O O Hf O Hf O O O O O O O O O O Hf O O O O Hf Hf Hf Hf O O O O Hf O Hf O O Hf O O O In Ba O Ba Ba O Ba O In O O O O O In In O", "tags": "010011110010000101000110111100010010000011101100100010111111000110101101212112222211122112221222111211121121112222121111211121222112122222212111111111111111111111", "positions_angstrom": [[7.958, 3.794, 7.489], [6.486, 8.598, 9.734], [5.118, 6.359, 5.189], [9.864, 5.05, 5.938], [2.86, 9.717, 9.424], [10.179, 4.602, 11.816], [2.664, 2.001, 10.714], [7.054, 0.411, 10.245], [9.252, 0.925, 7.64], [0.346, 1.408, 5.507], [5.083, 4.27, 12.05], [6.62, 9.999, 7.503], [1.799, 3.466, 8.451], [5.679, 4.941, 7.278], [5.818, 0.955, 5.33], [1.118, 8.553, 11.478], [1.825, 1.175, 6.185], [7.91, 9.539, 9.894], [1.164, 7.209, 6.396], [4.845, 2.131, 5.88], [5.746, 4.946, 5.645], [6.134, 3.961, 9.581], [7.577, 4.906, 11.733], [1.703, 10.051, 6.19], [1.26, 4.273, 11.444], [8.443, 9.109, 11.381], [8.964, 5.708, 11.663], [8.522, 9.782, 13.835], [5.318, 7.782, 7.518], [0.31, 5.913, 6.97], [3.46, 8.271, 5.844], [3.771, 1.813, 11.862], [8.858, 8.914, 8.669], [5.643, 9.071, 8.452], [2.667, 8.822, 10.845], [2.117, 8.838, 8.269], [7.311, 4.863, 5.18], [4.976, 3.59, 5.129], [1.847, 2.175, 7.473], [2.095, 8.552, 6.67], [9.605, 7.54, 9.265], [0.346, 9.813, 12.184], [9.475, 0.6, 10.062], [9.296, 1.217, 6.011], [2.431, 4.583, 12.523], [2.279, 0.64, 9.876], [4.357, 10.012, 8.77], [9.771, 6.56, 7.995], [8.824, 6.574, 10.315], [6.4, 3.652, 7.962], [5.002, 7.804, 5.918], [8.697, 2.614, 5.435], [0.383, 8.028, 10.143], [8.28, 0.032, 5.461], [0.319, 2.901, 9.045], [8.432, 2.68, 9.706], [3.055, 3.098, 9.482], [9.652, 1.818, 8.974], [8.096, 1.558, 10.84], [1.184, 7.481, 12.693], [6.719, 10.214, 5.866], [3.318, 1.574, 5.607], [5.481, 2.404, 7.391], [1.605, 5.064, 10.106], [9.252, 10.058, 12.444], [8.514, 4.124, 5.992], [1.3, 2.614, 11.395], [6.064, 8.851, 5.241], [6.407, 3.892, 11.229], [8.82, 1.153, 12.305], [1.253, 4.799, 7.702], [0.052, 7.024, 13.861], [6.269, 2.437, 22.048], [6.179, 9.482, 19.602], [7.733, 2.435, 23.44], [7.789, 8.036, 19.554], [0.024, 4.938, 19.806], [1.016, 5.937, 22.051], [1.016, 9.442, 22.047], [1.018, 2.44, 22.057], [8.991, 9.45, 21.85], [3.78, 7.691, 23.806], [5.211, 7.719, 20.19], [7.616, 0.542, 16.23], [3.176, 0.568, 16.863], [6.586, 4.183, 23.87], [3.743, 9.452, 21.851], [3.769, 3.337, 13.627], [1.57, 3.851, 16.644], [3.778, 4.189, 23.817], [5.156, 7.686, 22.341], [7.738, 5.934, 23.439], [3.79, 4.801, 15.02], [1.341, 7.69, 23.86], [8.994, 2.438, 21.858], [5.15, 0.688, 22.34], [2.204, 5.631, 15.913], [10.316, 7.645, 20.166], [6.885, 2.41, 11.669], [10.4, 0.69, 22.342], [5.377, 0.755, 20.236], [5.049, 5.742, 19.561], [9.378, 9.486, 19.609], [6.591, 7.685, 23.866], [1.52, 6.723, 19.269], [8.531, 9.145, 15.724], [7.738, 9.439, 23.436], [10.388, 4.092, 17.942], [7.778, 0.296, 19.344], [0.007, 0.445, 20.246], [2.488, 5.937, 23.436], [6.265, 9.437, 22.051], [2.487, 2.439, 23.445], [9.026, 4.189, 23.814], [0.943, 6.13, 17.516], [1.334, 0.687, 23.869], [6.742, 4.92, 15.165], [4.984, 1.864, 14.654], [2.159, 8.558, 18.807], [5.122, 3.87, 20.253], [9.025, 0.687, 23.815], [7.363, 4.668, 19.932], [0.615, 2.065, 18.044], [8.654, 6.121, 19.714], [6.583, 0.688, 23.866], [0.774, 5.748, 14.565], [3.776, 0.69, 23.813], [1.337, 4.191, 23.871], [10.403, 7.69, 22.338], [6.884, 2.608, 19.79], [1.68, 1.795, 16.223], [10.402, 4.187, 22.346], [5.821, 5.778, 17.77], [8.993, 5.94, 21.854], [9.03, 7.691, 23.807], [3.745, 5.935, 21.854], [2.487, 9.442, 23.435], [3.743, 2.442, 21.859], [5.15, 4.184, 22.345], [8.849, 5.51, 17.823], [6.267, 5.933, 22.055], [9.158, 1.304, 17.424], [3.18, 5.734, 19.045], [6.167, 2.595, 17.879], [9.51, 9.676, 17.594], [7.284, 4.286, 17.008], [5.755, 0.315, 12.835], [8.705, 2.745, 18.851], [9.786, 3.027, 14.017], [3.85, 5.908, 10.496], [10.458, 1.01, 15.741], [2.491, 0.968, 19.823], [2.158, 2.445, 14.408], [5.534, 1.087, 16.551], [9.214, 6.607, 12.997], [6.906, 8.123, 15.683], [9.114, 3.225, 16.448], [5.336, 9.729, 17.798], [10.138, 8.059, 15.003], [3.435, 8.981, 17.29], [5.587, 6.476, 15.765], [3.579, 7.286, 16.104]]}, "structure_after_r2SCAN": {"cell_angstrom": [10.5, 10.5, 29.0], "elements": "O O O O Si O Si O O O O O Si O O Si Si Si O Si Si O O O Si O Si O O Si O O O Si O O O O O Si Si O O Si O O O O O Si Si O O O O O O Si Si O Si O O O Si Si O O Si O O Si O Hf Hf O O O O O O O O O O O O Hf O O Hf Hf O O O Hf Hf O O Hf O Hf Hf O Hf Hf Hf Hf O O Hf O Hf O O O O O O O O O O Hf O O O O Hf Hf Hf Hf O O O O Hf O Hf O O Hf O O O In Ba O Ba Ba O Ba O In O O O O O In In O", "tags": "010011110010000101000110111100010010000011101100100010111111000110101101212112222211122112221222111211121121112222121111211121222112122222212111111111111111111111", "positions_angstrom": [[7.958, 3.794, 7.489], [6.474, 8.566, 9.729], [5.118, 6.359, 5.189], [9.864, 5.05, 5.938], [2.868, 9.692, 9.421], [10.272, 4.6, 11.675], [2.724, 1.946, 10.652], [7.087, 0.378, 10.201], [9.252, 0.925, 7.64], [0.346, 1.408, 5.507], [5.15, 4.234, 12.023], [6.62, 9.999, 7.503], [1.799, 3.466, 8.451], [5.679, 4.941, 7.278], [5.818, 0.955, 5.33], [1.166, 8.499, 11.449], [1.825, 1.175, 6.185], [7.894, 9.488, 9.883], [1.164, 7.209, 6.396], [4.845, 2.131, 5.88], [5.746, 4.946, 5.645], [6.149, 3.938, 9.575], [7.663, 4.817, 11.687], [1.703, 10.051, 6.19], [1.342, 4.215, 11.363], [8.478, 9.059, 11.332], [9.018, 5.66, 11.602], [8.55, 9.65, 13.751], [5.318, 7.782, 7.518], [0.31, 5.913, 6.97], [3.46, 8.271, 5.844], [3.856, 1.738, 11.766], [8.858, 8.914, 8.669], [5.643, 9.071, 8.452], [2.706, 8.783, 10.824], [2.117, 8.838, 8.269], [7.311, 4.863, 5.18], [4.976, 3.59, 5.129], [1.847, 2.175, 7.473], [2.095, 8.552, 6.67], [9.605, 7.533, 9.26], [0.394, 9.758, 12.147], [9.528, 0.6, 10.062], [9.296, 1.217, 6.011], [2.524, 4.558, 12.404], [2.248, 0.59, 9.858], [4.357, 10.012, 8.77], [9.771, 6.56, 7.995], [8.803, 6.564, 10.284], [6.4, 3.652, 7.962], [5.002, 7.804, 5.918], [8.697, 2.614, 5.435], [0.411, 7.97, 10.12], [8.28, 0.032, 5.461], [0.317, 2.892, 9.024], [8.446, 2.656, 9.702], [3.117, 2.998, 9.408], [9.67, 1.804, 8.972], [8.137, 1.51, 10.823], [1.252, 7.416, 12.642], [6.719, 10.214, 5.866], [3.318, 1.574, 5.607], [5.481, 2.404, 7.391], [1.712, 4.894, 9.964], [9.3, 9.993, 12.399], [8.514, 4.124, 5.992], [1.368, 2.563, 11.348], [6.064, 8.851, 5.241], [6.47, 3.828, 11.22], [8.837, 1.078, 12.288], [1.253, 4.799, 7.702], [0.13, 6.924, 13.798], [6.32, 2.313, 21.776], [6.271, 9.348, 19.377], [7.784, 2.31, 23.168], [7.871, 7.883, 19.297], [0.091, 4.739, 19.634], [1.066, 5.813, 21.779], [1.067, 9.317, 21.775], [1.069, 2.316, 21.785], [9.042, 9.326, 21.578], [3.83, 7.567, 23.534], [5.283, 7.582, 19.913], [7.649, 0.367, 16.075], [3.22, 0.388, 16.69], [6.637, 4.058, 23.598], [3.794, 9.327, 21.579], [3.864, 3.217, 13.539], [1.607, 3.688, 16.436], [3.829, 4.065, 23.545], [5.206, 7.561, 22.069], [7.789, 5.81, 23.167], [3.889, 4.674, 14.93], [1.392, 7.566, 23.587], [9.045, 2.314, 21.586], [5.2, 0.563, 22.068], [2.278, 5.501, 15.826], [10.401, 7.483, 19.906], [6.913, 2.34, 11.65], [10.451, 0.566, 22.07], [5.469, 0.646, 19.962], [5.198, 5.603, 19.277], [9.473, 9.323, 19.367], [6.642, 7.561, 23.594], [1.671, 6.507, 19.15], [8.542, 8.963, 15.599], [7.789, 9.315, 23.164], [10.45, 3.913, 17.764], [7.87, 0.126, 19.066], [0.072, 0.307, 19.974], [2.539, 5.813, 23.164], [6.316, 9.312, 21.779], [2.537, 2.314, 23.173], [9.076, 4.065, 23.542], [1.031, 5.969, 17.404], [1.385, 0.563, 23.597], [6.861, 4.785, 14.875], [5.046, 1.762, 14.527], [2.288, 8.337, 18.675], [5.18, 3.733, 19.989], [9.076, 0.562, 23.543], [7.389, 4.586, 19.642], [0.679, 1.893, 17.832], [8.741, 5.998, 19.455], [6.634, 0.563, 23.593], [0.846, 5.63, 14.464], [3.827, 0.566, 23.541], [1.388, 4.067, 23.599], [10.454, 7.566, 22.066], [6.926, 2.505, 19.557], [1.731, 1.623, 16.035], [10.453, 4.062, 22.073], [5.942, 5.637, 17.484], [9.044, 5.816, 21.582], [9.081, 7.567, 23.535], [3.796, 5.811, 21.582], [2.538, 9.318, 23.163], [3.794, 2.318, 21.587], [5.201, 4.059, 22.073], [8.957, 5.358, 17.583], [6.318, 5.809, 21.782], [9.206, 1.15, 17.239], [3.33, 5.557, 18.704], [6.246, 2.485, 17.646], [9.602, 9.522, 17.37], [7.379, 4.153, 16.727], [5.828, 0.168, 12.772], [8.774, 2.612, 18.65], [9.945, 2.966, 13.877], [3.958, 5.775, 10.4], [10.52, 0.876, 15.52], [2.561, 0.822, 19.589], [2.227, 2.333, 14.236], [5.591, 0.938, 16.408], [9.286, 6.548, 12.928], [6.908, 7.955, 15.459], [9.175, 3.052, 16.252], [5.404, 9.574, 17.59], [10.216, 7.951, 14.937], [3.509, 8.803, 17.123], [5.62, 6.283, 15.492], [3.625, 7.173, 15.871]]}, "run_times": ["melt and quench of 2 cells with the learned potential PET-MAD, 64 runs (162 atoms): 2,210 to 11,181 s each on 4 vCPUs (AMD EPYC, Intel Xeon).", "r²SCAN relaxation, 127 runs (162 atoms): 112 to 1,257 s each on 16 vCPUs (AMD EPYC, Intel Xeon).", "HSE06 single point, 4 runs (162 atoms): 539 to 985 s each on 16 vCPUs (AMD EPYC, Intel Xeon)."]}